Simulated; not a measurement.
{"formula": "Fr2NaNpCl6", "space_group": "Fm-3m", "property": "Bader charges", "method": {"name": "r²SCAN+U (U = 1 eV on Np), with Bader's analysis of the density", "program": "our DFT code", "known_error": "In our tests on over 100 crystals, our DFT code's and VASP's mean charges of an element differed by 0.01 e in the median, and by about 0.3 e at most, in perchlorates, where our DFT code's match a calculation with all the electrons."}, "notes": ["A Bader charge is not an oxidation state: in a salt it's usually smaller, and in an alloy it also counts how the atoms share the space.", "Our own script averages the atoms' charges, and gives any maximum of the density on a bond between two like atoms of a non-metal or metalloid to those atoms.", "The values leave out spin–orbit coupling.", "The remaining notes are on the crystal's structure and ground state.", "Nearly all the compounds of Fr from which the hull is built are copies of like elements' compounds, so a missing competing phase is likelier than usual.", "The ground state's moments on neptunium are the spins alone, without the orbital moments that spin–orbit coupling brings. The real moments on neptunium, and their order, may be quite different, or they may vanish.", "With spin–orbit coupling a gap in r²SCAN+U is usually too narrow, so it needn't be nearer the real one than the gap without.", "r²SCAN+U can choose the wrong magnetic order, or give one to a crystal that really has none."], "caution": "The crystal's structure or ground state is in some doubt; see the notes after the results.", "structure": {"cell": {"a": 10.998}, "sites": [["Fr", "8c", 0.25, 0.25, 0.25], ["Na", "4a", 0, 0, 0], ["Np", "4b", 0.5, 0.5, 0.5], ["Cl", "24e", 0.2509, 0, 0]], "relaxed_in": "r²SCAN+U (U = 1 eV on Np)", "starting_structure": "a guess, made by putting other elements into another crystal's structure, with its cell estimated from like compounds, by learned potentials and a fit to DFT's volumes"}, "values": {"mean_charges_e": {"Fr": 0.9, "Na": 0.89, "Np": 2.09, "Cl": -0.79}, "mean_basin_volumes_Å3": {"Fr": 44.8, "Na": 9.0, "Np": 20.6, "Cl": 35.4}}, "ground_state": {"method": "r²SCAN+U", "program": "our DFT code", "energy_above_hull_meV_per_atom": 0, "magnetic_order": "ferromagnetic", "kind_of_order_is_decided_in_this_method": false}, "notes_on_the_results": {"notes": ["The remaining notes are on the crystal's structure and ground state.", "The magnetic order is undecided, since the lowest states are too close to rank with confidence. The spins lie 7.8 Å or more apart and hardly couple, so they would be paramagnetic at all but the lowest temperatures.", "An order of the f orbitals strains the crystal by up to 0.6% and shifts atoms by up to 0.02 Å, which is averaged out in the structure that is given."]}, "run_times": {"this_property": ["Our DFT code, r²SCAN+U single point with Bader charges (10 atoms, 128 k-points, spin-polarised): 85 s on 4 vCPUs (Intel Xeon)."]}}